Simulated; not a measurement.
{"formula": "Ag2MgGeS4", "space_group": "I-4", "property": "point defect", "of": {"defect": "S vacancy"}, "method": {"name": "DD-RSH-CAM supercell at one k-point, with the atoms held where r²SCAN left them after a search in PBEsol, and corrected for its size", "program": "VASP 6.6.1, with our DFT code for the band gap and the permittivities, and pydefect 0.10.1 for the correction", "known_error": "Seven anion vacancies' levels were 0.2 eV from measured ones on average."}, "notes": ["Charges from +2 to 0 were calculated, in a supercell of 48 atoms whose images lie 10.6 Å apart. There, at one mean-value k-point, away from Γ, VASP relaxed seven defect structures with PBEsol, and then, with r²SCAN, the best at each charge that the defect held. A relaxation stops, often at its first step in the second functional, once it is predicted to gain under 4 meV more in the first or 8 meV in the second, and that gain is counted. One that runs out of steps may have up to 50 meV left. The size correction (after Kumagai and Oba) uses a static permittivity of 7.9 to 8.3 by axis.", "The remaining notes are on the crystal's structure and ground state.", "r²SCAN puts Cu's and Ag's filled d levels too high, so such a compound's gap is typically 0.6 to 1.1 eV too narrow, and can close."], "caution": "Some of these results are doubtful; see the notes after them.", "values": {"host_band_gap_eV": 3.08, "stable_charges": [2, 0], "further_charges_may_be_stable": true, "transition_levels": [{"charges": "+2/0", "above_valence_band_eV": 1.18, "below_conduction_band_eV": 1.9}]}, "structure": {"cell": {"a": 5.754, "c": 10.812}, "sites": [["Ag", "2a", 0, 0, 0], ["Ag", "2c", 0, 0.5, 0.25], ["Mg", "2b", 0, 0, 0.5], ["Ge", "2d", 0, 0.5, 0.75], ["S", "8g", 0.217, 0.2689, 0.6314]], "relaxed_in": "r²SCAN", "starting_structure": "a calculated one, made by putting other elements into a structure from the Materials Project or the Crystallography Open Database and relaxing it with the learned potential PET-OMat"}, "ground_state": {"method": "r²SCAN", "program": "our DFT code", "energy_above_hull_meV_per_atom": 3, "magnetic_order": "none"}, "notes_on_the_results": {"notes": ["VASP then ran DD-RSH-CAM on three of the defect's structures and on the perfect cell, with the atoms held. Those are the states that were stable in r²SCAN or might become so, and the hybrid hasn't tested any other charge. The valence-band top is the perfect cell's highest level, moved by r²SCAN's step from its k-point to the true top, and the gap of 3.1 eV is DD-RSH-CAM's by our DFT code. DD-RSH-CAM's share of exact exchange falls from 100% at short range to 18% at long range, which is the inverse of the crystal's electronic permittivity, and is half way between at 0.4 Å.", "As the Fermi level rises through the gap, the defect's charge goes from +2 to 0. (+2/0) lies 1.18 eV above the valence-band top and 1.90 eV below the conduction-band bottom. It takes more than one electron at once (negative U), and there the charge +1 lies 0.29 eV higher. No negative state was found to be stable in the gap.", "Counting from the valence-band top, the study from r²SCAN's energies, in HSE06's gap of 2.4 eV, has (+2/0) at 0.73 eV. That puts (+2/0) 1.69 eV below HSE06's conduction-band bottom.", "At a charge of +2, its nearest Ge (at first 2.23 Å away) moves about 0.85 Å outwards, its nearest Mg (at first 2.44 Å away) moves about 0.8 Å outwards, and its 2 nearest Ag (at first 2.54 to 2.59 Å away) move about 0.7 Å outwards. At a charge of 0, its nearest Ge (at first 2.23 Å away) moves about 0.5 Å inwards, its nearest Mg (at first 2.44 Å away) moves about 0.15 Å inwards, and its 2 nearest Ag (at first 2.54 to 2.59 Å away) move about 0.55 Å outwards.", "No run was made at a negative charge, since the search stops where PBEsol shows no level of the defect's own for more electrons, so such a state isn't ruled out."]}, "run_times": {"this_property": ["Our DFT code, r²SCAN DFPT permittivity and Born charges with their ground state (8 atoms, 75 k-points, further k-points of its own for the field's response): 20 s on 16 vCPUs (AMD EPYC).", "Our DFT code, RPA@r²SCAN dielectric matrix at one q-point with its ground state (8 atoms, 4 k-points, 747 empty bands, 150 eV screening cutoff): 18 s on 16 vCPUs (AMD EPYC).", "Our DFT code, DD-RSH-CAM single point (8 atoms, 4×4×4 k-mesh): 33 s on 16 vCPUs (AMD EPYC).", "Our DFT code, DD-RSH-CAM's screened stand-in single point with band energies (8 atoms, 4×4×4 k-mesh, bands at 1 k-point): 40 s on 16 vCPUs (AMD EPYC).", "Our DFT code, r²SCAN single point (8 atoms, 4×4×4 k-mesh): 7 s on 4 vCPUs (AMD EPYC).", "Our DFT code, HSE06 single point with band energies (8 atoms, 4×4×4 k-mesh, bands at 1 k-point): 36 s on 16 vCPUs (AMD EPYC).", "Our DFT code, r²SCAN single point with band energies (8 atoms, 5×5×5 k-mesh, bands at 4 k-points): 7 s on 4 vCPUs (AMD EPYC).", "Our DFT code, r²SCAN DFPT Γ-point phonons, permittivity and Born charges with their ground state (8 atoms, 75 k-points, further k-points of its own for the field's response): 33 s on 16 vCPUs (AMD EPYC).", "pydefect, finite-size charge corrections, 8 runs: 2 to 3 s each on 4 vCPUs, summing to 18 s.", "Its runs, timed or not, include those on the perfect crystal, and the semilocal search for the defect's structures."]}}